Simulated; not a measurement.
{"formula": "NaNbO3", "space_group": "Pbcm", "property": "the gap in a hybrid whose share of exact exchange follows the crystal's screening", "method": {"name": "a dielectric-dependent hybrid, starting from the crystal as relaxed in r²SCAN", "program": "dft", "run_in": "DD-r²SCANH with spin–orbit coupling", "in_general": "DD-r²SCANH is r²SCAN with a share 1/ε∞ of exact exchange at every range. Elements beyond Ni bring spin–orbit coupling, except beside some lanthanides. Zero-point motion, narrowing wide gaps by up to 1 eV, is omitted. Allowing for both, over 39 solids (Riemelmoser et al., 2026, Nat. Commun. 17, 8323) its mean error was 0.1 eV for gaps under 4.5 eV and 0.4 above. HSE06 rivals it only below 2 eV. The DFT code gives the permittivity and the levels, and our own scripts find the band edges among them.", "caveats": ["This hybrid has no fitted number, but its authors chose r²SCAN as its base by agreement with measured band gaps, and this crystal may have been among those compared."]}, "notes": ["The DFT code calculated the crystal as relaxed in r²SCAN, with no atom moved, in the dielectric-dependent hybrid DD-r²SCANH, which here is r²SCAN with 20.3% exact exchange at every range."], "structure": {"cell": {"a": 5.503, "b": 5.579, "c": 15.452}, "sites": [["Na", "4c", 0.2582, 0.25, 0], ["Na", "4d", 0.2598, 0.2034, 0.25], ["Nb", "8e", 0.2438, 0.724, 0.1252], ["O", "4c", 0.6827, 0.25, 0], ["O", "4d", 0.1812, 0.7752, 0.25], ["O", "8e", 0.0411, 0.0449, 0.1079], ["O", "8e", 0.4579, 0.0337, 0.6428]], "relaxed_in": "r²SCAN", "starting_structure": "a measured one from the Crystallography Open Database"}, "values": {"band_gap_by_DD-r²SCANH_in_eV": 4.53, "excess_of_the_least_direct_gap_over_the_band_gap_by_DD-r²SCANH_in_eV": 0, "electronic_permittivity_by_r²SCAN": 4.93}, "notes_on_the_results": {"notes": ["That share is the inverse of the electronic permittivity, which by perturbation theory in r²SCAN is 4.93, the mean of the principal values 4.66, 4.90 and 5.23.", "Band gap in DD-r²SCANH, with spin–orbit coupling: 4.53 eV, direct, at Γ. Without the coupling the band gap is 4.55 eV. The change that the coupling makes was found on a coarser k-mesh."]}, "run_times": {"this_calculation": ["r²SCAN DFPT permittivity and Born charges with their ground state (40 atoms, 32 k-points, further k-points of its own for the field's response): 70 s on 16 vCPUs (Intel Xeon).", "r²SCAN-based global hybrid single point with band energies, 2 runs (40 atoms, bands at 9 k-points): 4.0 min (18 k-points) and 5.5 min (12 k-points) on 16 vCPUs.", "r²SCAN+SOC single point with band energies (40 atoms, 12 k-points, with a search for the band edges over many further k-points): 30 s on 16 vCPUs (AMD EPYC).", "r²SCAN-based global hybrid+SOC single point with band energies (40 atoms, 12 k-points, bands at 1 k-point): 20 min on 8 vCPUs (AMD EPYC).", "Together these used 5.6 vCPU-hours."]}}